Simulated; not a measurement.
{"formula": "EuSnP", "space_group": "P4/nmm", "property": "magnetic ordering temperature, exchange couplings and magnons", "method": {"name": "r²SCAN+U (U = 5.4 eV on Eu) linear response, with a classical Monte Carlo", "program": "The DFT code and UppASD 6.0.2"}, "notes": ["These values belong to the calculated collinear order, which may well not be the real one, and another order would have others.", "The spins are turned slightly, with all the electrons free to relax, and the energy is mapped on E = −Σ J e·e over pairs of unit vectors, so a positive J favours parallel spins.", "The model leaves out anisotropy, which can hold a collinear order against a small gain.", "The Curie–Weiss temperature is much rougher than an ordering temperature, and can have the wrong sign where couplings compete.", "A coupling's neighbours are the number of such pairs that an atom of its first site has, on average.", "The values leave out spin–orbit coupling.", "The remaining notes are on the crystal's structure and ground state.", "r²SCAN puts Eu's filled 4f levels too high, which narrows the gap of a compound of divalent Eu or closes it, and its volume can be 5% too small. It also binds trivalent Eu too weakly, by about 0.6 eV for each Eu atom beyond its usual error, in our test against measurement."], "caution": "Some of these results are doubtful; see the notes after them.", "values": {"curie_temperature_K": null, "mean_field_temperature_K": null, "curie_weiss_temperature_K": -5.1, "model_keeps_the_order": false, "magnon_bandwidth_meV": null, "mean_spins_with_what_they_induce_μB": {"Eu": 6.93}, "chief_couplings": [{"pair": "Eu–Eu", "distance_Å": 4.2, "neighbours": 4, "J_meV": 1.31}, {"pair": "Eu–Eu", "distance_Å": 4.25, "neighbours": 4, "J_meV": 0.94}, {"pair": "Eu–Eu", "distance_Å": 6.0, "neighbours": 4, "J_meV": -1.72}, {"pair": "Eu–Eu", "distance_Å": 6.47, "neighbours": 4, "J_meV": 0.12}, {"pair": "Eu–Eu", "distance_Å": 7.33, "neighbours": 8, "J_meV": -0.1}, {"pair": "Eu–Eu", "distance_Å": 8.66, "neighbours": 2, "J_meV": -0.43}, {"pair": "Eu–Eu", "distance_Å": 8.82, "neighbours": 8, "J_meV": -0.12}]}, "structure": {"origin_choice": 2, "cell": {"a": 4.246, "c": 8.662}, "sites": [["Eu", "2c", 0.25, 0.25, 0.1695], ["Sn", "2c", 0.25, 0.25, 0.5481], ["P", "2c", 0.25, 0.25, 0.8352]], "relaxed_in": "r²SCAN+rVV10", "starting_structure": "a measured one from the Crystallography Open Database"}, "measured": ["The measured magnetic order is antiferromagnetic, by magnetic susceptibility, on a single crystal, at low temperature (Sprague et al., arXiv:2311.02785, 2023).", "The measured Néel temperature is 21 ± 1 K, by magnetic susceptibility, on a single crystal (Sprague et al., arXiv:2311.02785, 2023).", "The measured Weiss temperature is 18.9 K, in a field perpendicular to c, by magnetic susceptibility, on a single crystal (Sprague et al., arXiv:2311.02785, 2023).", "A real order can be non-collinear, or repeat over a longer distance than any of the few arrangements that are calculated.", "A measured Weiss temperature is the intercept of a fit, and depends on the range that is fitted and on the crystal field as well as on the exchange."], "ground_state": {"method": "r²SCAN+rVV10", "program": "dft", "energy_above_hull_meV_per_atom": 0, "magnetic_order": "ferromagnetic"}, "notes_on_the_results": {"notes": ["Europium's couplings are weak, so they can be sensitive to the PAW data, to the U, and to the orbitals on which that acts, which here are orthogonalised pseudo-atomic ones.", "In this calculation it is a metal.", "All of one atom's couplings add up to: Eu −1.32 meV. The model fades them out between 12 and 24 Å, and each sum is of the faded ones, though the chief couplings are given whole. Couplings that aren't listed change these sums markedly.", "Cooled in UppASD, the model ends in a spiral with a period of about 9.5 Å, 4.8 meV per spin below this order. In that state the Eu–Eu pairs at 4.20 Å that are parallel in this order have a mean cosine of +0.38, and the Eu–Eu pairs at 6.00 Å that are parallel in this order have a mean cosine of −0.71.", "In a classical Monte Carlo (UppASD) the cooled state orders at 17 K, against 32 K in mean field. Since that state isn't the collinear order that was calculated, neither of its temperatures is given as a value. Couplings from small turns may not hold so far from the calculated order, so they suggest only that turning some spins would lower it.", "The response is on a k-mesh of 512 points, with a smearing of 0.1 eV.", "A metal's distant couplings converge slowly. In our test on 142 metals of up to 16 atoms, by the force theorem, a k-mesh 1.5 times as fine, with the couplings faded out by 36 Å, changed the mean-field temperature by a median 1%. It changed those stiffnesses and magnon speeds that we would give as values by a median 3%, and one in ten by over 14%, and it reversed the order's stability against small turns in 9 of the metals.", "The remaining notes are on the crystal's structure and ground state.", "Spin–orbit coupling takes the ground state's density of states at the Fermi level from 0.58 to 0.77 per eV per atom. So large a change may come from a sharp peak, and is then unreliable.", "r²SCAN+rVV10 can choose the wrong magnetic order in a metal."]}, "run_times": {"this_property": ["r²SCAN+U single point (6 atoms, 100 k-points, spin-polarised, light settings): 10 s on 4 vCPUs (AMD EPYC).", "r²SCAN+U single point with exchange couplings (6 atoms, 512 k-points, spin-polarised): 4.5 min on 16 vCPUs (Intel Xeon).", "UppASD, classical Heisenberg Monte Carlo temperature scan with the model's ground state (2 spins and 720 couplings per cell, supercells of some thousands of spins): 6.5 min on 2 vCPUs (AMD EPYC).", "Together these used 86 vCPU-minutes."]}}